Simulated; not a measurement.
{"material": "amorphous SiO₂/largely crystalline HfO₂ with an oxide layer of Sn, at 10.9×10¹⁴ cations/cm²", "family": "thinner and thicker dipole layers between amorphous silica and largely crystalline hafnia", "design": {"dopant": "Sn", "codopant": null, "share": 50, "cations": 12}, "added_cations_1e14_per_cm2": {"Sn": 10.88}, "method": "Learned potentials made this structure. NEP89 quenched the two films, and PET-MAD relaxed them, and then, with every mass set to 25 u, melted the middle of the stack at 5000 K, held it at 3200 K for 4.5 ps, cooled it to 1400 K in 9 ps and then to 100 K, and relaxed it. r²SCAN at 500 eV (PAW, Γ point, dipole correction) then relaxed it for up to 12 steps, towards 0.12 eV/Å. Atoms tagged 0 stayed where the potentials put them, and those tagged 2 moved as one body. The undoped stacks' and crystalline oxides' values were calculated beforehand in the DFT code, with the same PAW files. A threshold shift is the vacuum step of a blank, which is the same stack with a layer of HfO₂, less this stack's. The blank's layer has as many cations as this one. What HSE06 adds to the blank is taken from a blank with eight. No cell was tested for whether bonds still join the silica to the hafnia.", "check_against_measurements": "At this dose the method failed its check. With La, Al and Y, mean shifts from the blank were 0.37 V off, where predicting no shift gives 0.29, though the three came out in the measured order. From the stack with no layer, which wasn't the check's zero, they were 0.20 V off. The measured values were interpolated or scaled from other doses, and the other elements and quantities are unchecked at this one. No measured shift was compared for Sn.", "limits": "There is no silicon channel, gate metal or fixed charge, and the layer was put at the interface by hand. The potentials have no explicit long-range electrostatics. PET-MAD's energies favour large dipoles more than r²SCAN's do, so it probably exaggerates differences between layers. The slab's free faces can set its gap. The melt's height is fixed by an assumed volume for each oxide, which the added thickness mostly repeats.", "note": "This is one small glass. Its step scatters from glass to glass by 0.6 to 1.2 V, depending on the layer, so only the mean of many is a prediction. A state's shares are as the DFT code divides it among the atoms, and another division would give other shares.", "zero_of_the_shifts": "The blank only adds HfO₂ to HfO₂, which should shift nothing, yet its vacuum step lies 0.41 ± 0.05 V from that of the stack with no layer, for an unknown cause. So the zero of these shifts is unsure by about that much, and those from the blank were mostly more negative than the measured ones.", "threshold_shift_of_all_cells_V": {"mean": 0.073, "standard_error": 0.07, "cells": 122, "mean_from_the_stack_with_no_layer": 0.473}, "left_out_of_the_mean_because": "the gap was under 0.2 eV", "r2SCAN": {"vacuum_step_hafnia_less_silica_eV": -2.533, "slab_gap_eV": 0.147, "highest_filled_state_shares": {"O": 0.93, "Si": 0.06, "Hf": 0.0, "Sn": 0.01}, "lowest_empty_state_shares": {"O": 0.61, "Si": 0.02, "Hf": 0.03, "Sn": 0.34}, "threshold_shift_V": 0.983, "largest_force_left_eV_per_angstrom": 0.709, "dopants": {"Sn": {"effective_coordination_number": 5.32, "oxygen_bond_angstrom": 2.046, "share_of_its_oxygens_on_Si": 0.2, "share_of_its_oxygens_on_Hf": 0.67}}, "Si_O_Si_bridges": 42, "oxygens_on_one_Si": 12, "O_O_bonds": 0}, "structure_from_the_learned_potentials": {"cell_angstrom": [10.5, 10.5, 31.0], "elements": "O Si Si O O O Si O O O O Si O Si Si O Si Si O O O Si Si O O O O O O O O O Si O O O Si Si O O O Si O O O O Si O Si O Si O O O O Si O O Si Si O O Si Si O O Si O Si O O O Hf O O Hf O O Hf O O O Hf Hf Hf O O Hf O O Hf O O Hf O O O Hf O O O O O O Hf Hf O O O O O O O O O O O Hf Hf O O O O O O Hf Hf O O Hf O O Hf Hf Hf O O O O Hf O Hf Hf Hf O Sn O O O Sn O O Sn Sn O O O O Sn O O O Sn O O O O O O O Sn Sn O O Sn O Sn Sn O Sn", "tags": "110111100111101011111011101101111001010000000011000001100111110010010000122122112221122122111222111111122111211212221221112122122211222221111221111111111111111111111111111111111111", "positions_angstrom": [[1.198, 2.319, 9.734], [1.598, 7.977, 9.544], [0.545, 3.571, 8.986], [8.46, 1.756, 10.022], [0.069, 4.646, 10.089], [7.092, 2.488, 12.321], [5.056, 9.356, 11.928], [4.433, 6.752, 5.4], [5.133, 9.379, 5.896], [7.777, 9.759, 10.374], [4.856, 5.49, 9.626], [9.975, 6.048, 10.742], [9.362, 0.457, 19.864], [8.955, 9.348, 7.036], [4.125, 8.233, 16.833], [5.259, 4.156, 5.456], [1.598, 5.122, 15.873], [7.411, 9.318, 11.893], [0.986, 9.442, 12.884], [3.529, 1.474, 9.472], [9.825, 5.944, 12.297], [8.358, 6.497, 8.29], [2.268, 9.789, 11.947], [6.208, 10.389, 12.643], [2.926, 3.416, 11.373], [4.256, 7.725, 7.837], [8.642, 6.425, 9.859], [2.076, 6.646, 15.755], [6.817, 6.023, 8.213], [5.105, 9.339, 17.437], [6.217, 8.177, 11.872], [4.859, 7.512, 15.58], [4.932, 0.677, 9.499], [9.848, 2.943, 8.012], [9.446, 10.3, 8.25], [3.887, 7.097, 18.038], [4.066, 5.213, 5.834], [2.52, 2.033, 10.607], [5.896, 3.523, 7.866], [5.955, 1.586, 5.94], [10.474, 4.151, 5.723], [6.244, 3.152, 6.32], [1.408, 8.662, 8.073], [2.59, 8.597, 5.832], [10.284, 9.016, 6.111], [8.441, 7.936, 7.61], [7.184, 2.529, 10.71], [10.135, 0.051, 10.977], [6.064, 0.06, 6.554], [7.864, 3.404, 6.133], [1.165, 8.214, 6.54], [2.559, 4.74, 5.386], [1.379, 4.453, 7.889], [5.907, 1.682, 10.23], [2.349, 0.899, 11.761], [1.242, 4.994, 6.338], [0.971, 6.608, 6.369], [2.576, 6.686, 9.474], [10.061, 10.191, 12.583], [8.998, 0.237, 9.805], [4.784, 9.849, 10.426], [7.027, 4.024, 10.098], [9.262, 3.897, 6.798], [3.867, 6.323, 8.626], [2.206, 9.119, 10.498], [5.434, 0.229, 8.054], [4.122, 8.143, 6.239], [0.312, 7.393, 10.254], [6.134, 4.733, 8.927], [9.126, 5.378, 7.44], [7.634, 10.082, 6.397], [3.843, 5.244, 7.433], [4.016, 5.02, 18.272], [5.594, 7.585, 23.797], [5.593, 10.308, 23.604], [0.495, 1.996, 20.255], [9.094, 7.584, 23.796], [7.346, 5.098, 25.559], [7.242, 3.505, 16.352], [0.313, 3.553, 21.709], [9.096, 10.308, 23.604], [0.343, 2.657, 25.609], [9.094, 3.805, 25.186], [9.113, 4.615, 21.392], [6.116, 1.844, 13.954], [3.843, 5.099, 25.559], [9.092, 2.334, 23.796], [3.84, 7.435, 20.302], [3.843, 7.907, 25.611], [7.343, 2.657, 25.614], [9.074, 9.859, 21.618], [0.308, 0.828, 21.996], [7.743, 7.749, 17.985], [9.095, 9.054, 25.187], [0.344, 7.906, 25.61], [0.345, 10.349, 25.561], [7.252, 8.864, 21.769], [2.15, 4.675, 21.516], [4.187, 5.524, 13.518], [9.283, 3.062, 16.299], [6.084, 3.685, 14.673], [7.505, 6.094, 21.684], [0.296, 8.804, 21.726], [0.343, 5.099, 25.559], [2.094, 3.804, 25.185], [5.524, 4.67, 21.419], [4.81, 3.741, 19.591], [7.414, 5.69, 15.305], [7.344, 10.347, 25.561], [3.86, 0.905, 21.945], [5.544, 6.07, 19.863], [9.096, 5.058, 23.601], [7.182, 3.529, 21.24], [2.095, 10.307, 23.604], [5.594, 5.059, 23.603], [5.594, 2.334, 23.798], [3.839, 8.888, 21.802], [5.594, 3.805, 25.186], [7.343, 6.47, 24.085], [2.565, 5.752, 19.785], [9.122, 3.096, 19.849], [0.42, 6.124, 21.884], [2.094, 2.333, 23.796], [7.413, 0.885, 21.788], [3.844, 2.658, 25.612], [3.844, 1.218, 24.087], [7.542, 1.793, 19.922], [7.344, 7.906, 25.613], [2.093, 5.058, 23.602], [2.094, 9.054, 25.186], [3.881, 3.577, 21.883], [3.858, 6.179, 21.948], [0.343, 6.469, 24.084], [5.595, 9.055, 25.187], [0.342, 1.218, 24.086], [2.094, 7.585, 23.794], [3.844, 10.348, 25.562], [2.722, 9.087, 16.537], [0.102, 8.065, 18.212], [2.05, 9.894, 21.56], [9.887, 5.528, 19.652], [7.343, 1.219, 24.087], [3.843, 6.47, 24.085], [5.543, 10.037, 21.512], [2.119, 3.24, 20.062], [7.111, 7.444, 20.144], [5.408, 4.795, 16.878], [9.757, 7.729, 15.563], [2.697, 4.203, 16.784], [8.983, 9.448, 18.254], [2.106, 0.682, 20.043], [0.213, 5.297, 16.759], [0.361, 7.303, 20.186], [8.615, 6.54, 16.603], [1.501, 4.325, 14.466], [0.501, 2.353, 18.248], [6.766, 2.44, 18.01], [8.736, 9.22, 12.775], [5.569, 0.702, 17.698], [8.986, 8.304, 20.109], [3.82, 2.428, 14.107], [5.475, 0.983, 19.929], [3.013, 3.997, 13.224], [5.501, 8.639, 19.978], [5.036, 1.182, 15.792], [7.361, 0.078, 18.525], [3.65, 9.266, 12.692], [8.188, 4.883, 17.682], [1.415, 1.428, 15.513], [3.79, 1.742, 17.997], [9.92, 1.344, 15.523], [0.979, 8.231, 16.383], [7.598, 1.622, 15.235], [9.863, 0.924, 13.592], [3.149, 2.038, 16.068], [9.993, 10.18, 16.676], [9.96, 3.982, 18.078], [3.728, 2.069, 20.195], [2.075, 8.361, 20.064], [5.425, 5.7, 15.029]]}, "structure_after_r2SCAN": {"cell_angstrom": [10.5, 10.5, 31.0], "elements": "O Si Si O O O Si O O O O Si O Si Si O Si Si O O O Si Si O O O O O O O O O Si O O O Si Si O O O Si O O O O Si O Si O Si O O O O Si O O Si Si O O Si Si O O Si O Si O O O Hf O O Hf O O Hf O O O Hf Hf Hf O O Hf O O Hf O O Hf O O O Hf O O O O O O Hf Hf O O O O O O O O O O O Hf Hf O O O O O O Hf Hf O O Hf O O Hf Hf Hf O O O O Hf O Hf Hf Hf O Sn O O O Sn O O Sn Sn O O O O Sn O O O Sn O O O O O O O Sn Sn O O Sn O Sn Sn O Sn", "tags": "110111100111101011111011101101111001010000000011000001100111110010010000122122112221122122111222111111122111211212221221112122122211222221111221111111111111111111111111111111111111", "positions_angstrom": [[1.169, 2.271, 9.686], [1.593, 7.972, 9.543], [0.545, 3.571, 8.986], [8.312, 1.65, 9.631], [0.086, 4.634, 10.109], [7.625, 2.321, 12.059], [5.135, 9.325, 11.916], [4.433, 6.752, 5.4], [5.133, 9.379, 5.896], [7.837, 9.664, 10.339], [4.858, 5.489, 9.638], [9.966, 6.039, 10.788], [10.241, 0.408, 19.12], [8.955, 9.348, 7.036], [4.918, 8.355, 16.208], [5.259, 4.156, 5.456], [2.206, 5.245, 15.157], [7.5, 9.249, 11.858], [1.077, 9.52, 12.846], [3.471, 1.283, 9.293], [9.754, 5.977, 12.317], [8.358, 6.497, 8.29], [2.355, 9.84, 11.886], [6.332, 10.365, 12.529], [3.154, 3.407, 10.908], [4.256, 7.725, 7.837], [8.658, 6.416, 9.851], [2.784, 6.731, 15.17], [6.817, 6.023, 8.213], [5.925, 9.44, 16.826], [6.286, 8.126, 11.9], [5.599, 7.655, 14.908], [4.932, 0.64, 9.49], [9.848, 2.943, 8.012], [9.446, 10.3, 8.25], [4.684, 7.165, 17.38], [4.066, 5.213, 5.834], [2.558, 1.976, 10.42], [5.896, 3.523, 7.866], [5.955, 1.586, 5.94], [10.474, 4.151, 5.723], [6.244, 3.152, 6.32], [1.408, 8.662, 8.073], [2.59, 8.597, 5.832], [10.284, 9.016, 6.111], [8.441, 7.936, 7.61], [7.227, 2.466, 10.504], [10.112, 0.148, 10.952], [6.064, 0.06, 6.554], [7.864, 3.404, 6.133], [1.165, 8.214, 6.54], [2.559, 4.74, 5.386], [1.379, 4.453, 7.889], [5.767, 1.733, 10.333], [2.45, 0.949, 11.679], [1.242, 4.994, 6.338], [0.971, 6.608, 6.369], [2.593, 6.69, 9.497], [10.12, 10.223, 12.534], [8.99, 0.193, 9.75], [4.848, 9.806, 10.414], [7.031, 4.01, 10.072], [9.262, 3.897, 6.798], [3.867, 6.323, 8.626], [2.227, 9.136, 10.466], [5.434, 0.229, 8.054], [4.122, 8.143, 6.239], [0.324, 7.391, 10.277], [6.134, 4.733, 8.927], [9.126, 5.378, 7.44], [7.634, 10.082, 6.397], [3.843, 5.244, 7.433], [4.554, 5.068, 17.532], [6.478, 7.522, 23.039], [6.477, 10.245, 22.846], [1.341, 1.993, 19.459], [9.977, 7.521, 23.038], [8.229, 5.035, 24.8], [7.79, 3.713, 15.812], [1.185, 3.506, 20.952], [9.98, 10.245, 22.846], [1.227, 2.594, 24.85], [9.978, 3.742, 24.427], [9.976, 4.61, 20.672], [6.433, 1.9, 13.593], [4.727, 5.036, 24.801], [9.976, 2.271, 23.038], [4.745, 7.498, 19.586], [4.727, 7.844, 24.853], [8.227, 2.594, 24.856], [9.989, 9.811, 20.873], [1.198, 0.822, 21.205], [8.574, 7.818, 17.295], [9.979, 8.991, 24.429], [1.228, 7.844, 24.852], [1.228, 10.286, 24.803], [8.143, 8.859, 21.031], [2.965, 4.66, 20.761], [4.78, 5.694, 12.869], [9.801, 3.135, 15.66], [6.674, 3.839, 14.101], [8.412, 6.074, 21.0], [1.227, 8.776, 20.966], [1.226, 5.036, 24.801], [2.978, 3.741, 24.427], [6.36, 4.686, 20.668], [5.492, 3.955, 18.88], [8.047, 5.787, 14.742], [8.227, 10.284, 24.803], [4.703, 0.883, 21.186], [6.461, 6.159, 19.228], [9.979, 4.995, 22.843], [8.006, 3.538, 20.476], [2.978, 10.244, 22.846], [6.478, 4.996, 22.845], [6.478, 2.271, 23.04], [4.736, 8.891, 21.079], [6.478, 3.742, 24.428], [8.227, 6.407, 23.327], [3.19, 5.912, 19.09], [9.975, 3.079, 19.121], [1.26, 6.088, 21.151], [2.978, 2.27, 23.038], [8.283, 0.867, 21.051], [4.728, 2.595, 24.854], [4.727, 1.155, 23.329], [8.346, 1.814, 19.183], [8.228, 7.843, 24.855], [2.977, 4.995, 22.844], [2.978, 8.991, 24.428], [4.694, 3.526, 21.128], [4.689, 6.137, 21.172], [1.227, 6.406, 23.326], [6.478, 8.992, 24.429], [1.226, 1.156, 23.328], [2.977, 7.522, 23.036], [4.728, 10.285, 24.804], [3.506, 9.185, 15.948], [0.965, 8.017, 17.52], [2.956, 9.93, 20.776], [10.769, 5.494, 18.943], [8.227, 1.156, 23.329], [4.727, 6.407, 23.327], [6.43, 10.07, 20.754], [2.916, 3.317, 19.177], [8.004, 7.446, 19.452], [5.971, 4.945, 16.215], [10.498, 7.908, 14.909], [3.232, 4.252, 16.087], [9.818, 9.42, 17.615], [2.982, 0.758, 19.257], [0.795, 5.365, 15.995], [1.352, 7.26, 19.413], [9.41, 6.612, 15.853], [2.068, 4.522, 13.735], [1.183, 2.353, 17.337], [7.437, 2.654, 17.531], [8.819, 9.23, 12.758], [6.449, 0.83, 16.82], [9.891, 8.232, 19.425], [4.402, 2.668, 13.591], [6.315, 1.025, 19.202], [3.62, 4.175, 12.58], [6.409, 8.692, 19.252], [5.278, 0.946, 15.111], [8.282, 0.247, 17.642], [3.712, 9.287, 12.662], [8.889, 5.042, 17.072], [2.121, 1.499, 14.681], [4.656, 1.985, 17.31], [10.773, 1.462, 15.278], [1.749, 8.404, 15.678], [7.638, 1.669, 15.178], [9.949, 0.959, 13.537], [3.72, 2.108, 15.52], [10.988, 10.203, 16.197], [10.628, 4.056, 17.374], [4.583, 2.142, 19.449], [3.001, 8.473, 19.296], [6.102, 5.841, 14.314]]}, "run_times": ["melt and quench of 2 cells with the learned potential PET-MAD, 64 runs (180 atoms): 2,368 to 6,278 s each on 4 vCPUs (AMD EPYC, Intel Xeon).", "r²SCAN relaxation, 126 runs (180 atoms): 95 to 953 s each on 16 vCPUs (AMD EPYC, Intel Xeon).", "HSE06 single point, 4 runs (180 atoms): 495 to 912 s each on 16 vCPUs (AMD EPYC, Intel Xeon)."]}